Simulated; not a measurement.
{"formula": "Gd2Zn17", "space_group": "P6_3/mmc", "property": "Bader charges", "method": {"name": "r²SCAN, with Bader's analysis of the density", "program": "our DFT code", "known_error": "In our tests on over 100 crystals, our DFT code's and VASP's mean charges of an element differed by 0.01 e in the median, and by about 0.3 e at most, in perchlorates, where our DFT code's match a calculation with all the electrons."}, "notes": ["Sites are numbered by element in the order of the structure's list, and are given only where an element's atoms differ by 0.05 e or more.", "A Bader charge is not an oxidation state: in a salt it's usually smaller, and in an alloy it also counts how the atoms share the space.", "Our own script averages the atoms' charges, and gives any maximum of the density on a bond between two like atoms of a non-metal or metalloid to those atoms.", "The remaining notes are on the crystal's structure and ground state.", "r²SCAN can choose the wrong magnetic order in a metal."], "caution": "Some of these results are doubtful; see the notes after them.", "values": {"mean_charges_e": null}, "structure": {"cell": {"a": 8.882, "c": 8.654}, "sites": [["Gd", "2b", 0, 0, 0.25], ["Gd", "2c", "1/3", "2/3", 0.25], ["Zn", "4f", "1/3", "2/3", 0.6018], ["Zn", "6g", 0.5, 0, 0], ["Zn", "12j", 0.3701, 0.0405, 0.25], ["Zn", "12k", 0.1624, 0.3248, 0.0195]], "relaxed_in": "r²SCAN", "starting_structure": "a calculated one from the Materials Project"}, "ground_state": {"method": "r²SCAN", "program": "our DFT code", "energy_above_hull_meV_per_atom": 0, "magnetic_order": "ferrimagnetic", "kind_of_order_is_decided_in_this_method": false}, "notes_on_the_results": {"notes": ["A run for this analysis departs from the ground state's: the energy differs by over 25 meV per atom and a moment differs by 3.76 μB. So one of the two isn't converged, or they are in different states. For that reason its figures, which follow, don't count as the crystal's values.", "Bader charges, in e, as each element's mean: Gd +1.44 and Zn −0.17.", "Where an element's atoms differ, their charges by site are: Gd1 +1.42, Gd2 +1.47, Zn1 −0.12, Zn2 −0.16, Zn3 −0.17 and Zn4 −0.19.", "The atoms' regions have mean volumes, in Å³, of: Gd 18.4 and Zn 15.2.", "The remaining notes are on the crystal's structure and ground state.", "The magnetic order is undecided, since the lowest states are too close to rank with confidence. Its opposed Gd moments are equal, as in an antiferromagnet, and it counts as ferrimagnetic only because no symmetry relates their sites."]}, "run_times": {"this_property": ["Our DFT code, r²SCAN single point with Bader charges, with its SCF unconverged (38 atoms, 6×6×6 k-mesh, spin-polarised): 19 min on 16 vCPUs (Intel Xeon).", "Our DFT code, r²SCAN single point with Bader charges (38 atoms, 6×6×6 k-mesh, spin-polarised): 18 min on 32 vCPUs (Intel Xeon).", "Together these used 15 vCPU-hours."]}}